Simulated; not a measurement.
{"formula": "Sr2AuGeSi2", "space_group": "Fmmm", "property": "orbital make-up of the electronic states", "method": {"name": "r²SCAN, with Löwdin's projections of the states", "program": "our DFT code", "known_error": "In our tests on 61 crystals, our DFT code and VASP agreed within 0.05 eV on a centre and 1 point on a share nine times in ten, but another choice of orbitals often changes a share by 10 to 60% of itself, and typically moves a centre by 0.1 eV, or by 0.3 for an early metal's d and 0.7 for a metal's p."}, "notes": ["Our DFT code projects the states on free atoms' orbitals, made orthogonal by Löwdin's method, and our own script averages over energy, so counts and shares are approximate.", "A shell's centre is the mean energy of the middle 80% of its filled states, over all its element's atoms, and its marks are the means around their 10% and 90% points. Its count includes its share of the bonds, so a formally empty shell has one too.", "Energies are from the Fermi level, and states are counted down to −12 eV, or −17 for Ge 4s, Ge 4p and Si 3p. A shell may have gaps between its marks, so its centre is a mean and needn't be a level. Weight in a distant band can pull a mark far out, and the centre too.", "Densities of states are of both spins, and are converged to about 5%, except beside narrow peaks and in dips. Those at the Fermi level are averaged over about 0.1 eV, so beside a steep edge they take in its tail.", "The rest of the states lies in shells that aren't named, such as most elements' outer s, or in no orbital, as between the atoms. Most metals' empty p shells aren't projected on, so their neighbours' counts and shares take in part of that weight.", "The empty d shell of Sr is projected on for the shares, and not for the counts.", "The d shell of Sr is wide enough to take in part of the neighbours' states, so its weight at the Fermi level can be too high.", "These states are calculated without spin–orbit coupling, which would split Au 5d."], "structure": {"cell": {"a": 8.455, "b": 9.328, "c": 14.628}, "sites": [["Sr", "8f", 0.25, 0.25, 0.25], ["Sr", "8h", 0, 0.2466, 0], ["Au", "8i", 0, 0, 0.3388], ["Ge", "8i", 0, 0, 0.1634], ["Si", "16n", 0.2486, 0, 0.0804]], "relaxed_in": "r²SCAN", "starting_structure": "a calculated one from the Open Quantum Materials Database"}, "values": {"filled_shells": {"Au 5d": {"electrons_per_atom": 9.7, "centre_eV": -5.38, "lower_mark_eV": -6.5, "upper_mark_eV": -4.1}, "Ge 4s": {"electrons_per_atom": 1.5, "centre_eV": -9.01, "lower_mark_eV": -10.9, "upper_mark_eV": -3.6}, "Ge 4p": {"electrons_per_atom": 3.5, "centre_eV": -2.93, "lower_mark_eV": -6.9, "upper_mark_eV": -0.8}, "Si 3p": {"electrons_per_atom": 3.4, "centre_eV": -3.08, "lower_mark_eV": -7.3, "upper_mark_eV": -0.8}}, "states_at_the_fermi_level_per_eV_per_atom": 0.11, "mean_states_per_eV_per_atom_in_ranges_from_the_fermi_level": {"−1.5 to 0 eV": 0.34, "−0.3 to 0 eV": 0.17, "0 to 0.3 eV": 0.13, "0 to 1.5 eV": 0.31}, "shares_at_the_fermi_level_percent": {"Sr 4d": 42, "Si 3p": 33, "Ge 4p": 12, "Au 5d": 3, "the rest": 10}, "states_at_the_fermi_level_per_eV_per_atom_of_its_element": {"Sr 4d": 0.14, "Au 5d": 0.02, "Ge 4s": 0.001, "Ge 4p": 0.079, "Si 3p": 0.11}}, "ground_state": {"method": "r²SCAN", "program": "our DFT code", "energy_above_hull_meV_per_atom": 0, "magnetic_order": "none"}, "notes_on_the_results": {"notes": ["Within 1.5 eV of the Fermi level the density of states, per eV and atom and averaged over about 0.1 eV, is highest (0.60) at −1.00 eV. It stays above half of that from −1.18 to −0.33 eV. Within 1.5 eV of the Fermi level it is lowest (0.11) at +0.05 eV."]}, "run_times": {"this_property": ["Our DFT code, r²SCAN single point with density of states, 2 runs (12 atoms, 6×6×6 k-mesh, 12×12×12 k-mesh for the density of states): 41 to 47 s each on 16 vCPUs (AMD EPYC).", "Of these, the runs added for the analysis of the shells (methods run: r²SCAN) used 13 vCPU-minutes.", "Of these, the runs added for the analysis of the Fermi level (methods run: r²SCAN) used 11 vCPU-minutes.", "A calculation may also rest on runs that weren't added for it."]}}